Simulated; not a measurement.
{"formula": "Y2V4Al3N3", "space_group": "C2/c", "property": "relaxed structure and formation energy", "method": {"name": "r²SCAN", "program": "dft", "known_error": "On magnetic metals in our tests, it missed measured formation enthalpies by 0.08 eV per atom and volumes by 2% on average. Its competing phases and elements may have used any of our builds. Put on one zero, their energies agreed within 0.13 meV per atom in nine of ten, but about one magnetic run in fifty ended in another state."}, "notes": ["A learned potential took the relaxation's first steps, and DFT finished it. No distortion of lower symmetry was looked for, except any that an order of spins or orbitals brings, so the crystal may be unstable against one.", "In our tests the cohesive energies of 22 transition metals missed by 0.4 eV per atom on average, and a compound carries its elements' errors in proportion.", "The states at the Fermi level are averaged over about 0.1 eV.", "A label such as V1 counts that element's sites, in the structure's order.", "Our list of phases has no other structure of this formula, so none was compared.", "r²SCAN can give a metal moments that are too large, or that the real one lacks, and can choose the wrong order."], "values": {"formation_energy_eV_per_atom": -1.036, "energy_above_hull_meV_per_atom": 46, "cohesive_energy_eV_per_atom": 5.37, "band_gap_eV": 0.0, "states_at_fermi_level_per_eV_per_atom": 0.45, "unenhanced_sommerfeld_coefficient_mJ_per_K2_per_mol_of_atoms": 1.05, "density_g_per_cm3": 5.02, "volume_Å3_per_atom": 13.9, "magnetic_order": "antiferromagnetic", "kind_of_order_is_decided_in_this_method": true, "net_moment_μB_per_formula_unit": 0.0, "dimensions_of_bonding": 3, "is_polar": false, "nearest_neighbours_Å": {"V–N": 2.01, "Y–N": 2.38, "Al–Al": 2.69}, "neighbours": {"Y": "3 N (2 at 2.38 and 1 at 2.39 Å), 8 V at 3.06 to 3.20 Å, 6 Al at 3.17 to 3.29 Å and 2 Y at 3.52 and 3.57 Å", "V1 and V2": "3 N at 2.01 to 2.03 Å, 5 V (2 at 2.63 to 2.64 and 3 at 3.05 to 3.14 Å), 3 Al at 2.82 to 2.85 Å and 4 Y at 3.06 to 3.20 Å", "Al1 and Al2": "4 Al at 2.69 to 2.70 Å, 4 V at 2.82 to 2.85 Å and 4 Y at 3.17 to 3.29 Å", "N1 and N2": "4 V at 2.01 to 2.03 Å and 2 Y at 2.38 to 2.39 Å [NV₄Y₂ octahedron, angles 81 to 102°]"}, "lowest_mixture_of_other_formulas": [{"formula": "VAl", "space_group": "P2_1/m", "share_of_atoms": 0.444, "formation_energy_eV_per_atom": -0.351, "structure_is_from": "OQMD"}, {"formula": "YN", "space_group": "Fm-3m", "share_of_atoms": 0.333, "formation_energy_eV_per_atom": -1.959, "structure_is_from": "the Materials Project"}, {"formula": "V2N", "space_group": "P-31m", "share_of_atoms": 0.167, "formation_energy_eV_per_atom": -1.094, "structure_is_from": "the Materials Project"}, {"formula": "AlN", "space_group": "P6_3mc", "share_of_atoms": 0.056, "formation_energy_eV_per_atom": -1.631, "structure_is_from": "the Materials Project"}], "energy_above_that_mixture_meV_per_atom": 46}, "structure": {"cell": {"a": 9.313, "b": 5.39, "c": 13.644, "beta": 103.09}, "sites": [["Y", "8f", 0.0416, 0.0798, 0.8845], ["V", "8f", 0.1075, 0.4111, 0.0714], ["V", "8f", 0.2291, 0.4207, 0.4286], ["Al", "4e", 0, 0.4265, 0.25], ["Al", "8f", 0.2464, 0.1638, 0.2503], ["N", "4c", 0.25, 0.25, 0], ["N", "8f", 0.0856, 0.2569, 0.4998]], "relaxed_in": "r²SCAN", "before_relaxation": {"source": "a calculated one from the Open Quantum Materials Database", "space_group": "C2/c", "cell": {"a": 9.308, "b": 5.394, "c": 13.587, "beta": 103.18}, "sites": [["Y", "8f", 0.0403, 0.0796, 0.8829], ["V", "8f", 0.1077, 0.4118, 0.0694], ["V", "8f", 0.2289, 0.4216, 0.4306], ["Al", "4e", 0, 0.4246, 0.25], ["Al", "8f", 0.2472, 0.1625, 0.2507], ["N", "4c", 0.25, 0.25, 0], ["N", "8f", 0.0853, 0.256, 0.4998]]}}, "notes_on_the_results": {"notes": ["The hull is built from a list of measured and predicted phases of these elements, in the same method. Most of those were relaxed by a learned potential and then loosely by DFT, which in a few left the potential's cell as it was. Where a further search of such a phase's structure and magnetic order ended lower and lowers the hull, that result counts.", "Through its 3 N, Y shares edges with 1 Y and 2 V, and corners with 1 Y (Y–N–Y 180°) and 8 V. Through its 3 N, each V shares edges with 1 Y and 2 V, and corners with 4 Y and 5 V (V–N–V 99 to 180°). That count leaves out Al.", "The formation energy is relative to hcp Y (ferromagnetic in r²SCAN, unlike the real metal; the moments lower that metal by about 40 meV per Y atom), bcc V, fcc Al and N₂ molecules."]}, "run_times": {"relaxation_and_ground_state": ["The learned potential PET-OMat, first guess at the structure, which DFT may not use (24 atoms): 10 s on 4 vCPUs (AMD EPYC).", "r²SCAN single point, 56 runs: from 6 s (24 atoms, 96 k-points, light settings) to 63 s (24 atoms, 300 k-points, spin-polarised) on 16 vCPUs (AMD EPYC), summing to 33 min.", "r²SCAN relaxation, 4 runs (24 atoms, spin-polarised): from 42 s (144 k-points, 5 steps) to 92 s (120 k-points, 10 steps) on 16 vCPUs (AMD EPYC), summing to 4.7 min.", "r²SCAN single point, 2 runs (24 atoms, 96 k-points, spin-polarised, light settings): 80 to 82 s each on 16 vCPUs (AMD EPYC).", "r²SCAN single point with band energies (24 atoms, 300 k-points, bands at 215 k-points, spin-polarised): 2.8 min on 16 vCPUs (AMD EPYC).", "Together these used 11 vCPU-hours."]}}